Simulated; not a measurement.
{"formula": "HfPdSn", "space_group": "F-43m", "property": "Raman spectrum", "method": {"name": "harmonic modes at Γ, from force constants, Born charges and Raman tensors by perturbation theory in r²SCAN, with Placzek's formula for a powder's areas at 532 nm and 300 K, off resonance", "program": "The DFT code, with our own scripts for the modes, their symmetries and their areas", "known_error": "In our tests on 40 insulators, half of 110 measured Raman lines were met within 1.4%, and nine in ten within 7%; the line of largest area was the one that is measured strongest in 8 of 10 crystals (whose spectra we took from memory), and no efficiency was set against a measured one."}, "notes": ["Strongest means of largest area. Widths aren't calculated, and a narrow line may stand taller.", "The values leave out spin–orbit coupling.", "The remaining notes are on the crystal's structure and ground state.", "In an intermetallic compound, boride, carbide or silicide of a transition metal, the gap in r²SCAN can be too wide as well as too narrow."], "caution": "Some of these results are doubtful; see the notes after them.", "structure": {"cell": {"a": 6.323}, "sites": [["Hf", "4a", 0, 0, 0], ["Pd", "4c", 0.25, 0.25, 0.25], ["Sn", "4b", 0.5, 0.5, 0.5]], "relaxed_in": "r²SCAN", "starting_structure": "a measured one from the Crystallography Open Database"}, "values": {"lines_allowed_by_symmetry": 2, "strongest_line_cm-1": 151, "strongest_line_percent_of_area": 83, "strongest_line_efficiency_1e-9_per_cm_per_sr": 8100, "total_efficiency_1e-9_per_cm_per_sr": 9800, "lines": [{"frequency_cm-1": 151, "symmetry": "T2", "area_percent_of_strongest": 100, "kinetic_energy_and_motion": "Hf 51%, Sn 43%"}, {"frequency_cm-1": 189, "symmetry": "T2", "area_percent_of_strongest": 21, "kinetic_energy_and_motion": "Pd 68%, Sn 27%"}], "optical_modes_by_where_symmetry_allows_them": {"Raman and infrared": "2T2"}, "mean_electronic_permittivity": 17.29}, "ground_state": {"method": "r²SCAN", "program": "dft", "energy_above_hull_meV_per_atom": 0, "magnetic_order": "none"}, "notes_on_the_results": {"notes": ["With a least direct gap of only 1.56 eV in r²SCAN, the Raman strengths are rough, and in our test a gap of 1.2 eV gave ZnO the wrong strongest line. They grow fast as a gap narrows, so any error in the gap shows in them, and a laser of 2.33 eV that is near the real gap, or above it, gives other strengths, by resonance.", "Polar modes are given at their transverse frequencies, with only the Raman area that is scattered within about 15 cm⁻¹ of those. Their longitudinal and oblique waves scatter at other frequencies, up to 206 cm⁻¹, and are left out of the lines, the total and the shares.", "A separate calculation of its harmonic spectrum, by frozen waves, found no imaginary mode at its own wavevectors."]}, "run_times": {"this_property": ["r²SCAN DFPT Γ-point phonons, permittivity and Born charges with their ground state (3 atoms, 6×6×6 k-mesh, further k-points of its own for the field's response): 22 s on 4 vCPUs (AMD EPYC).", "r²SCAN DFPT Raman tensors and χ⁽²⁾ with their ground state (3 atoms, 5×5×5 k-mesh, 8×8×8 k-mesh for the density and further k-points of its own for the field's response): 22 s on 16 vCPUs (AMD EPYC).", "Together these used 7.3 vCPU-minutes."]}}